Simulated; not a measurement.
{"molecule": "BMe3(PMe3)", "what": "The cross section and rate for the ionisation of trimethyl(trimethylphosphine)boron by electrons, with its polarisability, in the gas", "formula": "C6H18BP", "ligands": {"Me": "methyl", "PMe3": "trimethylphosphine"}, "about": "Each species is calculated as one molecule in vacuum, in its lowest form found. Molecules are chosen to fill series, and some have never been made.", "series": ["The ions of MMe3(PMe3), in the gas", "The ions of B(PMe3)X3, in the gas", "The ions of BMe3L (L neutral), in the gas"], "method": {"structure": "The lowest form found of the neutral, a singlet, from starts that the learned potential OrbMol-v2 proposed. It was relaxed in ωB97X-D3(BJ), in PySCF.", "cross_section": "The binary-encounter-Bethe (BEB) model of Kim and Rudd (Phys. Rev. A 50, 3954), a formula with no fitted constant, on the binding and kinetic energies of Hartree–Fock orbitals from PySCF 2.15.1. Those are in def2-TZVP. The level with the largest share (97%) of the orbital that ωB97X-D3(BJ)'s ion lacks is moved to ωB97M-V's vertical ionisation energy, as is any that lies above that, and the others keep Hartree–Fock's energies, which are often too deep. The rates depend strongly on those levels, so they're rougher than the peak. It's the total over all the ions that a collision gives, but leaves out excitation followed by autoionisation. Orbitals of like energies are listed together. Atoms beyond Ne have that basis uncontracted, and SBKJC core potentials, after Huo and Kim (Chem. Phys. Lett. 319, 576). Ionisation from those cores is left out.", "on_G₀W₀'s_levels": "The same sum, on ωB97X-D3(BJ)'s orbitals in that basis, with their binding energies from PySCF's G₀W₀ (density-fitted, by analytic continuation), and with no level moved. Each estimates a band of the photoelectron spectrum, without spin–orbit coupling, though beyond about 20 eV a real band often breaks up into satellites. Levels that DFT puts deeper than 40 eV only keep DFT's energies, and are marked so. A level's make-up is Löwdin's, in the free atoms' orbitals.", "dipole_and_polarisability": "ωB97M-V without its VV10 term, in PySCF, with all electrons in x2c-TZVPPall and diffuse functions. The polarisability is the electronic part alone, from the dipole in small static fields."}, "checks_against_measurements": ["On 13 measured peak cross sections of main-group molecules (etchants, CO2 and halides of Si, Ga, Ge and Sn), BEB on Hartree–Fock's levels is off by a mean of 1.54 Å² (20.6%), and it misses the limits that were set beforehand (20% in values, 50% in their differences, and 85% of those with the right sign). Its mean signed error is -9.8%, and its largest is 3.71 Å². Its differences between related molecules are 38% off, and 10 of the 11 that are clearly not zero have the right sign. On those 13, BEB on G₀W₀'s levels is off by 22.7%, and misses the limits too. On 7 more (alcohols, oxides of nitrogen and C2H2), which are too few to judge, the two are off by 12.5% and 20.6%, or 16.1% and 19.5% with a rough value for SiMe4.", "The rates, and the cross sections away from the peak, aren't checked.", "On 240 measured photoelectron bands up to 20 eV, of 50 small closed-shell molecules with no metal (matched in order), G₀W₀ is off by a mean of 0.24 eV (1.6%) and at most 1.0 eV, which passes the limit of 3% that was set beforehand. On 58 measured first bands of closed shells, many with heavy atoms, G₀W₀ is off by a mean of 0.15 eV (1.3%) and at most 0.5 eV, which passes the limit of 3% that was set beforehand. Radicals' aren't checked.", "On 16 measured polarisabilities (of hydrides, halides, three metallocenes and OsO4), ωB97M-V is off by a mean of 0.31 Å³ (3.6%), which passes the limit of 6% that was set beforehand, as do its trends. It had no case like this one, so this counts as unchecked."], "vertical_ionisation_energy_eV": {"ωB97M-V": 8.99, "PBE0-D3(BJ)": 8.75, "r²SCAN-D4": 8.58, "B2GP-PLYP-D3(BJ)": 8.97, "CCSD(T)": 9.15}, "Hartree–Fock_orbitals_[binding_eV,kinetic_eV,electrons]": [[9.9, 27.5, 2, "moved to the ionisation energy"], [10.5, 31.7, 4], [13.0, 27.1, 2], [13.4, 27.5, 8], [14.4, 24.3, 6], [15.3, 27.4, 2], [15.8, 26.7, 6], [16.6, 24.1, 4], [17.3, 22.8, 2], [20.7, 22.6, 2], [23.8, 33.2, 4], [25.5, 30.8, 2], [26.2, 33.5, 4], [28.9, 24.1, 2], [204.4, 296.6, 2], [304.8, 435.9, 12]], "BEB_cross_section_Å²": {"10 eV": 0.19, "12 eV": 0.932, "15 eV": 2.86, "20 eV": 8.13, "30 eV": 15.9, "50 eV": 22.1, "70 eV": 23.3, "100 eV": 22.5, "200 eV": 17.5, "500 eV": 10.1, "1000 eV": 6.07}, "its_peak": {"eV": 72, "Å²": 23.3}, "BEB_rate_coefficient_for_Maxwellian_electrons_m³_per_s": {"kT = 2 eV": {"value": 5.3e-16, "with_the_methods'_highest_and_lowest_ionisation_energies": [5.1e-16, 6.1e-16]}, "kT = 3 eV": {"value": 4.3e-15, "with_the_methods'_highest_and_lowest_ionisation_energies": [4.2e-15, 4.7e-15]}, "kT = 5 eV": {"value": 2.9e-14, "with_the_methods'_highest_and_lowest_ionisation_energies": [2.9e-14, 3e-14]}, "kT = 10 eV": {"value": 1.6e-13, "with_the_methods'_highest_and_lowest_ionisation_energies": [1.6e-13, 1.6e-13]}}, "on_G₀W₀'s_levels": {"G₀W₀_levels_[binding_eV,kinetic_eV,electrons,make-up]": [[9.3, 28.1, 2, "30% C 2p, 28% P 3p"], [9.6, 32.3, 4, "62% C 2p"], [12.4, 27.3, 6, "58% C 2p, 39% H 1s"], [12.6, 29.2, 4, "60% C 2p, 20% H 1s"], [13.4, 24.8, 6, "57% C 2p, 32% H 1s"], [14.3, 28.8, 4, "58% C 2p, 29% H 1s"], [14.9, 26.2, 4, "60% C 2p, 35% H 1s"], [15.5, 24.3, 4, "58% C 2p, 29% H 1s"], [16.1, 22.8, 2, "52% C 2p, 25% H 1s"], [18.7, 23.6, 2, "33% C 2p, 22% P 3s"], [20.9, 34.0, 4, "49% C 2s, 36% H 1s"], [22.1, 31.4, 2, "47% C 2s, 31% H 1s"], [23.1, 34.3, 4, "52% C 2s, 35% H 1s"], [25.0, 23.6, 2, "39% C 2s, 24% P 3s"], [184.1, 296.2, 2, "99% B 1s", "DFT's"], [278.9, 435.5, 12, "99% C 1s", "DFT's"]], "BEB_cross_section_Å²": {"10 eV": 0.213, "12 eV": 1.15, "15 eV": 3.91, "20 eV": 10.1, "30 eV": 18.8, "50 eV": 25.2, "70 eV": 26.2, "100 eV": 25.0, "200 eV": 19.3, "500 eV": 11.0, "1000 eV": 6.62}, "its_peak": {"eV": 68, "Å²": 26.2}, "BEB_rate_coefficient_for_Maxwellian_electrons_m³_per_s": {"kT = 2 eV": 6.9e-16, "kT = 3 eV": 5.6e-15, "kT = 5 eV": 3.6e-14, "kT = 10 eV": 1.9e-13}, "agreement": "Its first level, at 9.31 eV, is 4% above ωB97M-V's vertical ionisation energy. Its peak is 12% above that on Hartree–Fock's levels, and its rate at kT = 3 eV is 28% above theirs."}, "in_ωB97M-V": {"dipole_moment_D": 4.94, "mean_polarisability_Å³": 17.7}, "atoms_in_ωB97X-D3(BJ)_Å": "B 0.000 0.000 0.000; C -0.077 1.516 0.596; H 0.756 1.778 1.274; H -0.129 2.303 -0.179; H -1.000 1.614 1.194; C -1.203 -0.328 -1.051; H -1.144 -1.335 -1.504; H -2.165 -0.293 -0.509; H -1.291 0.400 -1.878; C 0.147 -1.131 1.166; H 0.987 -0.954 1.862; H 0.249 -2.163 0.783; H -0.769 -1.123 1.783; C 1.729 1.097 -2.412; P 1.658 -0.084 -1.040; C 3.153 0.251 -0.073; C 1.965 -1.695 -1.810; H 1.624 2.116 -2.014; H 2.674 1.017 -2.969; H 0.887 0.907 -3.093; H 3.077 1.254 0.370; H 4.059 0.194 -0.694; H 3.223 -0.481 0.744; H 2.014 -2.464 -1.025; H 2.904 -1.699 -2.383; H 1.127 -1.939 -2.478", "run_times": ["ωB97X-D3(BJ) relaxations of a neutral species, with its vibrations, and its single points in four functionals and with spin–orbit coupling, and its ions at that structure, its Hartree–Fock orbitals and its dipole in small fields, in PySCF (26 atoms): 790 s on 8 vCPUs (AMD EPYC).", "ωB97X-D3(BJ) single points of a neutral and its cation, with the neutral's Hartree–Fock orbitals and G0W0 levels, in PySCF (26 atoms): 226 s on 8 vCPUs (AMD EPYC)."]}